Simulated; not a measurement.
{"formula": "Nb3Sn", "space_group": "Pm-3n", "property": "the thermal expansion, the Grüneisen parameter, and the volume and bulk modulus when warm", "method": {"name": "quasi-harmonic phonons, starting from the crystal as relaxed in r²SCAN", "program": "The DFT code; the learned potential PET-OMat", "settings": {"functional": "r2SCAN", "axes": false}, "run_in": "r²SCAN", "by_quantity": ["bulk modulus: r²SCAN, Reuss's bound at 300 K", "Grüneisen parameter, linear thermal expansion: r²SCAN, quasi-harmonic to first order, at 300 K", "heat capacity: r²SCAN, quasi-harmonic to first order, at constant pressure, with the electrons' part, if any, at 300 K", "mean linear thermal expansion: r²SCAN, quasi-harmonic to first order"], "in_general": "Phonons at a few wavevectors are calculated with the crystal pulled and pushed, after relaxing it in the chosen functional. Grüneisen's relation gives the expansion, at the volume of 0 K. Further anharmonicity and magnetic disorder are left out. For 50 simple crystals at 300 K, PBEsol and r²SCAN were typically 5–10% off measurement, and one time in ten a quarter off (Adachi, 2009; Corruccini and Gniewek, 1961; others). The DFT code gives the forces and stresses. Our own scripts take the compliance and the phonons by finite differences, and sum over the modes. Learned potentials, on structures that they relaxed, usually guide the choice of wavevectors and swelling.", "caveats": ["Learned potentials only chose its wavevectors and screened its stability.", "This first-order formula was chosen here over the full quasi-harmonic one because it matched measured expansions better, and this crystal may have been among those compared."]}, "values": {"mean_linear_thermal_expansion_at_300_K_by_r²SCAN_in_10⁻⁶/K": 7.7, "mean_linear_thermal_expansion_from_300_to_1000_K_by_r²SCAN_in_10⁻⁶/K": 8.0, "mean_Grüneisen_parameter_at_300_K_by_r²SCAN": 1.78, "thermal_pressure_coefficient_at_300_K_by_r²SCAN_in_MPa/K": 3.92, "Reuss_bulk_modulus_at_300_K_by_r²SCAN_in_GPa": "165.9 (and 170.3 at 0 K without vibrations)", "heat_capacity_at_constant_pressure_at_300_K_by_r²SCAN_in_J/(K·mol_of_atoms)": 25.0, "volume_at_300_K_with_vibrations_by_r²SCAN_in_Å³_per_atom": "18.79 (and 18.65 without them)", "mean_linear_thermal_expansion_at_300_K_in_the_full_quasi-harmonic_approximation_by_r²SCAN_in_10⁻⁶/K": 8.0, "share_of_the_positive_part_of_the_expansion_at_300_K_that_modes_with_a_negative_Grüneisen_parameter_cancel_by_r²SCAN_in_%": 0}, "structure": {"cell": {"a": 5.304}, "sites": [["Nb", "6c", 0.25, 0, 0.5], ["Sn", "2a", 0, 0, 0]], "relaxed_in": "r²SCAN", "starting_structure": "a measured one from the Crystallography Open Database"}, "notes_on_the_results": {"notes": ["Thermal expansion, quasi-harmonic to first order, in the DFT code with r²SCAN. The phonons are frozen waves at 5 special wavevectors, in supercells of up to 32 atoms, with the crystal pulled and pushed by up to 0.8%. As a check, a set that samples the zone more coarsely (2 special wavevectors, in supercells of up to 32 atoms) gives a mean coefficient of 7.7 × 10⁻⁶/K and a mean Grüneisen parameter of 1.78. Both sets were chosen by the learned potential PET-OMat, which gives 12.5 × 10⁻⁶/K for the mean coefficient, on a structure that the potential relaxed and DFT didn't.", "At 300 K the mean linear coefficient is 7.7 × 10⁻⁶/K. The mean coefficient is 5.6 at 100 K, 7.3 at 200 K, 7.9 at 400 K, 8.0 at 500 K, 8.1 at 700 K, 8.2 at 1000 K and 8.2 at 1300 K, and averages 8.0 from 300 to 1000 K. The modes and the stiffness are kept as at 0 K, so a real crystal's coefficient usually rises further when hot.", "At 300 K the coefficient is the mean Grüneisen parameter, 1.78, times the heat capacity, 2.20 J/(K cm³), over three times the bulk modulus, 168.8 GPa by Reuss's bound, all at the volume that zero-point motion gives at 0 K. The first two multiply to the thermal pressure coefficient, by which the pressure rises at fixed volume: 3.92 MPa/K. The full quasi-harmonic approximation, which lets the crystal soften as it swells and here, as a simplification, takes each frequency as a straight line in the strain, gives 8.0 × 10⁻⁶/K, which is no surer.", "The lowest third of the modes, at 98 cm⁻¹ on average and with 72% of their kinetic energy on Nb, have a Grüneisen parameter of 2.02, and add 2.9 × 10⁻⁶/K to the mean coefficient. For the middle third (152 cm⁻¹, 91% on Nb) those are 1.70 and 2.4, and for the highest (191 cm⁻¹, 62% on Nb) 1.79 and 2.4. In the coarser set of wavevectors the parameters differ from these by up to 0.02, and the frequencies by up to 1%. The electrons add 0.1 × 10⁻⁶/K to the mean coefficient. No mode at these wavevectors has a negative Grüneisen parameter.", "Zero-point motion changes the static crystal's volume by +0.25%, and warming to 300 K by a further +0.51%, which makes 18.79 Å³ per atom. That takes the bulk modulus from the static crystal's 170.3 GPa to 165.9. The heat capacity at 300 K is 24.7 J/(K·mol of atoms) at constant volume, and 25.0 at constant pressure. Of each, 0.9 is the electrons'.", "The calculated modes' frequencies follow, in cm⁻¹ at the volume of 0 K, with each one's Grüneisen parameter under an even pressure in brackets. At q = (1/4, 0, 0), which stands for 12.5% of the zone: 2 × 31 (3.04), 2 × 73 (2.75), 81 (1.82), 110 (2.49), 113 (2.06), 2 × 127 (1.84), 130 (2.27), 2 × 135 (1.82), 2 × 148 (1.53), 151 (1.52), 162 (1.81), 182 (1.68), 185 (1.50), 188 (1.54), 2 × 195 (1.85), 202 (1.83), 2 × 202 (2.03). At q = (1/4, 1/4, 0), which stands for 25.0% of the zone: 46 (2.05), 61 (1.46), 68 (3.04), 94 (2.81), 97 (2.31), 109 (1.85), 119 (1.59), 129 (1.84), 138 (1.69), 140 (2.30), 146 (1.93), 146 (1.66), 152 (1.57), 154 (1.41), 157 (1.64), 168 (1.77), 178 (1.82), 181 (1.46), 183 (2.08), 190 (1.73), 196 (1.90), 201 (1.73), 201 (2.03), 203 (1.81). At q = (1/2, 1/4, 0), which stands for 25.0% of the zone: 56 (2.69), 67 (2.04), 84 (2.41), 88 (1.23), 121 (1.59), 125 (2.29), 128 (1.92), 133 (1.70), 139 (1.76), 143 (2.03), 145 (1.44), 148 (1.73), 160 (1.80), 160 (1.41), 162 (1.71), 164 (1.50), 168 (1.60), 176 (1.57), 189 (1.80), 190 (1.97), 199 (2.00), 199 (1.66), 201 (1.92), 204 (1.64). At q = (1/2, 1/4, 1/4), which stands for 25.0% of the zone: 2 × 84 (2.26), 2 × 89 (1.69), 2 × 119 (1.70), 2 × 136 (1.85), 2 × 141 (1.82), 2 × 151 (1.60), 2 × 162 (1.42), 2 × 167 (1.81), 2 × 170 (1.39), 2 × 192 (1.94), 2 × 195 (1.91), 2 × 203 (1.84). At q = (1/2, 1/2, 1/4), which stands for 12.5% of the zone: 2 × 87 (1.98), 112 (1.10), 121 (1.57), 121 (1.70), 129 (1.53), 2 × 133 (1.61), 2 × 137 (2.27), 147 (1.47), 152 (1.75), 160 (1.29), 2 × 161 (1.28), 2 × 167 (1.90), 177 (1.37), 197 (1.91), 198 (1.87), 199 (2.00), 2 × 201 (1.90), 202 (1.71). Here q is in the reciprocal axes of the conventional cell.", "In DFT the crystal is stable at the wavevectors that were calculated, near the volume that zero-point motion gives it, and hasn't been tested elsewhere. The electrons are smeared by 0.25 eV, which can hide an instability that comes from states near the Fermi level. The crystal is stable throughout the zone in the learned potential PET-OMat, on a structure that the potential relaxed and DFT didn't. Left out are defects, melting and other changes of phase, and any anharmonicity beyond the modes' shift with strain. The spins keep their order at 0 K, so what its loss does to the volume, which makes Invar and other magnets shrink, is left out too."]}, "run_times": {"this_calculation": ["The learned potential PET-OMat, relaxation, and quasi-harmonic phonons in supercells (8-atom unit cell): 43 s on 4 vCPUs (Intel Xeon).", "r²SCAN single point, 6 runs (8 atoms, 686 k-points, spin-polarised): 21 to 29 s each on 4 vCPUs (AMD EPYC), summing to 2.4 min.", "r²SCAN single point, 30 runs (32 atoms, spin-polarised): from 2.1 min (48 k-points) to 5.4 min (60 k-points) on 16 vCPUs, summing to 98 min.", "Together these used 26 vCPU-hours."]}}